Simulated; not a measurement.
{"formula": "Zr2Zn2In", "space_group": "Cmmm", "property": "electric field gradients and quadrupole couplings", "method": {"name": "r²SCAN", "program": "dft", "known_error": "In our tests on 74 crystals, 83 quadrupole couplings of various elements lay typically 10% from the measured ones, and within 25% four times in five, though small ones can be far off."}, "notes": ["The gradients are for atoms at rest. Vzz is the tensor's principal value of largest size. A coupling is the size of eQVzz/h, for the isotope's tabulated quadrupole moment Q (Stone, IAEA, INDC(NDS)-0833, 2021).", "Spin–orbit coupling is left out, which can move the gradients at and beside In. In our tests it moved some heavy elements' by next to nothing, and Bi's in Bi₂Se₃ by over half."], "caution": "Some of these results are doubtful; see the notes after them.", "values": {"sites": {"Zr": {"Vzz_1e21_V_per_m2": -7.96, "asymmetry": 0.37, "isotope": "91Zr", "quadrupole_coupling_size_MHz": 33.9, "highest_NQR_line_MHz": 9.91}, "Zn": {"Vzz_1e21_V_per_m2": 2.97, "asymmetry": 0.93, "isotope": "67Zn", "quadrupole_coupling_size_MHz": 8.75, "highest_NQR_line_MHz": 2.34}, "In": {"Vzz_1e21_V_per_m2": 10.3, "asymmetry": 0.72, "Vzz_axis": "along c", "isotope": "115In", "quadrupole_coupling_size_MHz": 193, "highest_NQR_line_MHz": 30.8}}}, "structure": {"cell": {"a": 4.283, "b": 13.59, "c": 3.243}, "sites": [["Zr", "4i", 0, 0.1231, 0], ["Zn", "4j", 0, 0.2976, 0.5], ["In", "2c", 0.5, 0, 0.5]], "relaxed_in": "r²SCAN", "starting_structure": "a calculated one from the Open Quantum Materials Database"}, "ground_state": {"method": "r²SCAN", "program": "dft", "energy_above_hull_meV_per_atom": 0, "magnetic_order": "none"}, "notes_on_the_results": {"notes": ["By Löwdin's projections, In's p orbital along the axis of Vzz holds 0.78 electrons, and the two across it 1.01 each on average. These counts move charge from anions to cations, so they compare only between sites with like neighbours, and to about 0.03 electron. In our tests such counts followed large changes of a gradient, but not always those of about 10%.", "At Zr and Zn, a coarser mesh of k-points may change the gradient by up to a quarter, or by 0.04 × 10²¹ V/m² where it is small.", "Where the asymmetry is near 1, Vzz's sign and axis say little."]}, "run_times": {"this_property": ["r²SCAN single point with electric field gradients (5 atoms, 4,200 k-points): 16 s on 16 vCPUs (AMD EPYC).", "r²SCAN single point with electric field gradients (5 atoms, 1,950 k-points): 28 s on 4 vCPUs (AMD EPYC).", "r²SCAN single point (5 atoms, 936 k-points): 20 s on 4 vCPUs (AMD EPYC).", "Together these used 7.5 vCPU-minutes."]}}